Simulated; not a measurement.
{"formula": "RbNa2VCl6", "space_group": "R3", "property": "effective masses", "method": {"name": "r²SCAN+U+rVV10 without spin–orbit coupling or phonons, as the bare bands' conductivity masses, averaged over each edge's carriers at 300 K", "program": "The DFT code and BoltzTraP2 26.3.1"}, "notes": ["A carrier's mass is the harmonic mean over directions.", "The distance to the next band is the least at one k-point, among the states within 0.1 eV of the edge.", "A density-of-states mass is that of one band with both spins which would hold as many carriers.", "The moments are held in their order, which a real crystal may have lost at 300 K. Another order, even of nearly the same energy, can halve or double a heavy mass.", "These masses can depend strongly on the U, and with the same U two codes differed by a quarter in one of our tests. Real carriers in such a crystal may hop as small polarons, which are left out.", "Coordinates of k are in the reciprocal axes of the conventional cell.", "The remaining notes are on the crystal's structure and ground state.", "In our tests on five chlorides and bromides, the gap in r²SCAN with a U was up to 1.5 eV too narrow.", "r²SCAN+U+rVV10 can choose the wrong magnetic order, or give one to a crystal that really has none."], "caution": "Some of these results are doubtful; see the notes after them.", "structure": {"cell": {"a": 6.926, "c": 18.815}, "sites": [["Rb", "3a", 0, 0, 0], ["Na", "3a", 0, 0, 0.1933], ["Na", "3a", 0, 0, 0.7134], ["V", "3a", 0, 0, 0.521], ["Cl", "9b", 0.0118, 0.298, 0.4515], ["Cl", "9b", 0.0898, 0.72, 0.2663]], "relaxed_in": "r²SCAN+U+rVV10 (U = 1 eV on V)", "starting_structure": "a calculated one from the Alexandria database"}, "values": {"electron_mass_mₑ": 11, "electron_masses_by_direction_mₑ": {"in the ab plane": 11, "along c": 10}, "electron_density_of_states_mass_mₑ": 4.2, "effective_density_of_conduction_states_at_300_K_per_cm3": 2.1e+20, "conduction_bottom_at": "Γ", "distance_to_the_next_conduction_band_of_its_spin_eV": 1.51, "distance_to_the_conduction_bottom_of_the_other_spin_eV": 1.22, "hole_mass_mₑ": 13, "hole_masses_by_direction_mₑ": {"in the ab plane": 9.4, "along c": 41}, "hole_density_of_states_mass_mₑ": 9.9, "effective_density_of_valence_states_at_300_K_per_cm3": 7.8e+20, "valence_top_at": "zone-boundary point k = (0.5, 0, 0.5)", "distance_to_the_next_valence_band_of_its_spin_eV": 0.01, "distance_to_the_valence_top_of_the_other_spin_eV": 0.93}, "ground_state": {"method": "r²SCAN+U+rVV10", "program": "dft", "energy_above_hull_meV_per_atom": 64, "magnetic_order": "ferromagnetic", "kind_of_order_is_decided_in_this_method": false}, "notes_on_the_results": {"notes": ["The gap of these bands, 1.55 eV, is well under HSE06's, 3.02, but HSE06 can overstate the gaps of such compounds, so either may be the nearer.", "The remaining notes are on the crystal's structure and ground state.", "The magnetic order is undecided, since the lowest states are too close to rank with confidence.", "The gap depends on the order: in r²SCAN+U+rVV10 and on the same k-points, another state, with opposed spins and no net moment, has a gap that is 0.10 eV wider."], "on_the_method": {"known_error": "We have no test on magnets or on bands as narrow as its electrons' and holes', whose masses depend strongly on the functional and the U, and whose real carriers often hop as small polarons."}}, "run_times": {"this_property": ["r²SCAN+U+rVV10 single point with band energies, 4 runs (10 atoms, 200 k-points, spin-polarised): from 22 s (bands at 40 k-points) to 60 s (bands at 320 k-points) on 16 vCPUs (Intel Xeon), summing to 2.5 min.", "BoltzTraP2, band interpolation and Boltzmann transport (10 atoms, 3 bands, 208 irreducible k-points): 5 s on 4 vCPUs (AMD EPYC).", "Together these used 40 vCPU-minutes."]}}